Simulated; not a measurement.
{"formula": "Cs3Cd2Br3Cl4", "space_group": "Immm", "property": "Bader charges", "method": {"name": "r²SCAN+rVV10, with Bader's analysis of the density", "program": "our DFT code", "known_error": "In our tests on over 100 crystals, our DFT code's and VASP's mean charges of an element differed by 0.01 e in the median, and by about 0.3 e at most, in perchlorates, where our DFT code's match a calculation with all the electrons."}, "notes": ["A Bader charge is not an oxidation state: in a salt it's usually smaller, and in an alloy it also counts how the atoms share the space.", "Our own script averages the atoms' charges, and gives any maximum of the density on a bond between two like atoms of a non-metal or metalloid to those atoms.", "The remaining notes are on the crystal's structure and ground state.", "The gap of a halide in r²SCAN+rVV10 is typically 25 to 35% too narrow, by our tests."], "values": {"mean_charges_e": {"Cs": 0.87, "Cd": 1.17, "Br": -0.66, "Cl": -0.74}, "mean_basin_volumes_Å3": {"Cs": 38.4, "Cd": 16.0, "Br": 34.8, "Cl": 33.9}}, "structure": {"cell": {"a": 5.252, "b": 5.459, "c": 27.812}, "sites": [["Cs", "2a", 0, 0, 0], ["Cs", "4i", 0, 0, 0.1835], ["Cd", "4i", 0, 0, 0.3991], ["Br", "2c", 0.5, 0.5, 0], ["Br", "4j", 0.5, 0, 0.0947], ["Cl", "4i", 0, 0, 0.3066], ["Cl", "4j", 0.5, 0, 0.4024]], "relaxed_in": "r²SCAN+rVV10", "starting_structure": "a calculated one from the Alexandria database"}, "ground_state": {"method": "r²SCAN+rVV10", "program": "our DFT code", "energy_above_hull_meV_per_atom": 24, "magnetic_order": "none"}, "notes_on_the_results": {"notes": ["The basins leave out 3% of the cell, where the density is under 0.001 electrons per bohr³."]}, "run_times": {"this_property": ["Our DFT code, r²SCAN+rVV10 single point with Bader charges (12 atoms, 100 k-points): 43 s on 4 vCPUs (Intel Xeon)."]}}